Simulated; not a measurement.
{"formula": "ZnIn2Te3Se", "space_group": "P1", "property": "point defect", "of": {"defect": "Al on Zn's site"}, "method": {"name": "r²SCAN+rVV10 supercell at one k-point, searched from several starting structures in PBEsol, corrected for its size, and set against HSE06's band edges", "program": "VASP 6.6.1, with our DFT code for the band edges and the permittivity, and pydefect 0.10.1 for the correction"}, "notes": ["Charges from +1 to −1 were calculated, in a supercell of 49 atoms whose images lie 11.3 Å apart. There, at one mean-value k-point, away from Γ, VASP relaxed eleven defect structures with PBEsol, and then, with r²SCAN+rVV10, the best at each charge that the defect held. A relaxation stops, often at its first step in the second functional, once it is predicted to gain under 4 meV more in the first or 8 meV in the second, and that gain is counted. One that runs out of steps may have up to 50 meV left. The size correction (after Kumagai and Oba) uses a static permittivity of 11.1 to 11.8 by axis.", "Only the nearest neighbours are listed, so longer bonds may be left out.", "The remaining notes are on the crystal's structure and ground state.", "The gap in r²SCAN+rVV10 is typically 20 to 30% too narrow, by our tests.", "With spin–orbit coupling a gap in r²SCAN+rVV10 is usually too narrow, so it needn't be nearer the real one than the gap without."], "caution": "Some of these results are doubtful; see the notes after them.", "structure": {"cell": {"a": 6.047, "b": 6.06, "c": 7.409, "alpha": 65.96, "beta": 65.98, "gamma": 89.43}, "sites": [["Zn", "1a", 0, 0, 0], ["In", "1a", 0.2355, 0.7572, 0.4841], ["In", "1a", 0.4818, 0.5195, 0.9975], ["Te", "1a", 0.393, 0.3567, 0.7263], ["Te", "1a", 0.6425, 0.1416, 0.2621], ["Te", "1a", 0.8585, 0.9348, 0.7283], ["Se", "1a", 0.0877, 0.6283, 0.247]], "relaxed_in": "r²SCAN+rVV10", "starting_structure": "a calculated one from the Open Quantum Materials Database"}, "values": {"host_band_gap_eV": 1.64, "stable_charges": [1, 0], "further_charges_may_be_stable": true, "transition_levels": [{"charges": "+1/0", "above_valence_band_eV": 1.63, "below_conduction_band_eV": 0.02, "kind": "shallow donor"}], "formation_energy_with_fermi_level_at_valence_band_top_eV": {"+1": -0.36, "0": 1.27}, "formation_energy_with_fermi_level_in_mid_gap_eV": 0.46, "growth_for_these_energies": {"favours_the_defect": "most", "chemical_potentials_from_elements_at_0_K_eV": {"Al": -1.36, "Zn": -0.84}, "in_equilibrium_with": ["the phases into which the crystal would decompose, in its place", "solid ZnIn₂Se₄ from the Materials Project", "solid ZnIn₂Te₄ from the Materials Project", "solid InTe (structure by analogy)", "solid In₇Te₁₀ from the Materials Project", "solid ZnAl₂Se₄ from the Materials Project"]}}, "ground_state": {"method": "r²SCAN+rVV10", "program": "our DFT code", "energy_above_hull_meV_per_atom": 9, "magnetic_order": "none"}, "notes_on_the_results": {"notes": ["Aligned by the mean electrostatic potential, HSE06's valence-band top lies 0.21 eV below r²SCAN+rVV10's, and its conduction-band bottom 0.18 eV above r²SCAN+rVV10's, whose gap is 1.25 eV with the supercell's settings. These values leave out spin–orbit coupling, which narrows the ground state's gap by 0.21 eV. Unless it is said below, a deep level stays put while those edges move, so its depth changes by that edge's shift.", "The level (+1/0) is shallow: no deeper state of its electron was found by a search that began in PBEsol, and a hydrogen-like model with a calculated band mass of 0.15 free-electron masses binds it by roughly 0.016 eV.", "At a charge of +1, it has 1 Se at 2.43 Å and 3 Te at 2.66 Å, where Zn had 1 Se at 2.47 Å and 3 Te at 2.65 Å.", "These energies put the crystal 9 meV per atom above its competing phases of other formulas, which is within the functional's error, so it is taken as level with them, which narrows the chemical potentials' range or fixes them.", "At a charge of −1 the extra electrons spread widely from each of the search's usual starting structures that settled in PBEsol, whose conduction band lies too low. So four distorted starting structures were relaxed again at a k-point where that band lies 0.21 eV higher. None gave a settled structure with those electrons localised in the gap. A DX centre isn't ruled out.", "With the Fermi level at the valence-band top, the formation energy is 3.60 eV at a charge of −1. By these runs that charge is never stable, and in a larger cell the defect may not keep it.", "With the Fermi level less than 0.36 eV above the valence-band top its energy is below zero, so it would form until it had pushed the Fermi level back."], "on_the_method": {"known_error": "Twenty donors' levels were 0.15 eV from measured ones on average, but the seven deeper than 0.1 eV were 0.4 off and the worst 1.4; formation energies were 0.5 eV off for Schottky and Frenkel pairs, nearly all in halides, and a like calculation of neutral oxygen vacancies was 0.8 eV off."}}, "run_times": {"this_property": ["Our DFT code, r²SCAN single point, 2 runs (7 atoms): 15 s (48 k-points) and 35 s (180 k-points) on 4 vCPUs (AMD EPYC).", "Our DFT code, r²SCAN single point with band energies (7 atoms, 48 k-points, bands at 196 k-points): 14 s on 16 vCPUs (AMD EPYC).", "Our DFT code, r²SCAN single point with band energies (7 atoms, 48 k-points, bands at 22 k-points): 16 s on 4 vCPUs (AMD EPYC).", "Our DFT code, HSE06 single point with band energies (7 atoms, 100 k-points, bands at 3 k-points): 2.4 min on 32 vCPUs (Intel Xeon).", "Our DFT code, r²SCAN single point with band energies (7 atoms, 100 k-points, bands at 4 k-points): 20 s on 4 vCPUs (Intel Xeon).", "Our DFT code, r²SCAN DFPT Γ-point phonons, permittivity and Born charges with their ground state (7 atoms, 120 k-points, 448-point k-mesh for the density and further k-points of its own for the field's response): 4.7 min on 16 vCPUs (Intel Xeon).", "pydefect, finite-size charge corrections, 18 runs: 2 to 4 s each on 4 vCPUs (Intel Xeon), summing to 46 s.", "Its runs, timed or not, include those on the perfect crystal, and any on an element, but not those behind its hull of competing phases."]}}